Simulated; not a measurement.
{"formula": "TiS2", "space_group": "P-3m1", "property": "spin–orbit splittings at the band edges", "method": {"name": "r²SCAN with spin–orbit coupling", "program": "dft", "known_error": "In our tests on 11 semiconductors with no atom heavier than tellurium, r²SCAN's split-off energies were typically 5% under the measured ones (in Carrier and Wei, arXiv:cond-mat/0403409), while its gaps are usually too narrow, and its spin splittings have had only one test against measurement (Sakano et al., arXiv:1205.3005)."}, "notes": ["The bands, and so the gap, were made self-consistent with spin–orbit coupling, with no atom moved.", "The crystal has an inversion, which with time reversal keeps every level twofold, so no band's spins are split."], "caution": "The crystal's structure or ground state is in some doubt; see the notes after the results.", "structure": {"cell": {"a": 3.411, "c": 5.74}, "sites": [["Ti", "1a", 0, 0, 0], ["S", "2d", "1/3", "2/3", 0.2448]], "relaxed_in": "r²SCAN+rVV10", "starting_structure": "a calculated one from the Materials Project"}, "values": {"r²SCAN_gap_without_the_coupling_eV": 0.14, "r²SCAN_gap_with_the_coupling_eV": 0.11, "valence_top_at": "Γ", "conduction_bottom_at": "L", "valence_split_off_energy_eV": 0.11, "valence_spin_splitting_meV": 0, "valence_spin_splitting_coefficient_α_eV_Å": 0, "conduction_spin_splitting_meV": 0, "conduction_spin_splitting_coefficient_α_eV_Å": 0}, "measured": ["The measured band gap is 0.3 ± 0.1 eV, an indirect gap, at an unstated temperature, by angle-resolved photoemission, on a nearly stoichiometric sample, taken here to be of the form with space group P-3m1 (Barry et al., Journal of Physics C: Solid State Physics, 1983).", "Another published value of the band gap is 0.58 eV, an indirect gap, from Γ to L, at 10 K, by angle-resolved photoemission, on a single crystal, taken here to be of the form with space group P-3m1 (Cui et al., arXiv:1008.1146, 2010).", "A measured gap includes the effects of vibrations and of spin–orbit coupling, which usually narrow it, and an optical one is lower again by the exciton's binding. Where the gap is indirect, a value that isn't said to be direct or indirect may be the lowest direct gap.", "Measured: band gap 0.3 eV (CdI2 type, single crystal).", "Measured: band gap 0.2 eV (approximate, degenerate semiconductor)."], "ground_state": {"method": "r²SCAN+rVV10", "program": "dft", "energy_above_hull_meV_per_atom": 0, "magnetic_order": "none"}, "notes_on_the_results": {"notes": ["Without the coupling, the valence edge at Γ has three levels within 142 meV. With it, the second pair of levels there lies 54 meV lower than the first, and the third 200 meV lower. That fits one threefold level which the crystal field has split, with a split-off energy of 110 meV, though the levels' orbitals weren't examined.", "Without the coupling, the conduction edge isn't a threefold level that lies clear of the other bands, so it gets no split-off energy.", "The remaining notes are on the crystal's structure and ground state.", "The crystal's relaxation began in space group P-3m1 with 9 atoms in the primitive cell, and ended within 0.03 Å of a smaller cell in that group.", "In r²SCAN+rVV10, a gap as narrow as this crystal's is often half the real one, or less."]}, "run_times": {"this_property": ["r²SCAN single point, 2 runs (3 atoms): 4 s (196 k-points) and 5 s (847 k-points) on 4 vCPUs (AMD EPYC).", "r²SCAN single point with band energies, 3 runs (3 atoms, 450 k-points): from 4 s (bands at 6 k-points) to 6 s (bands at 232 k-points) on 4 vCPUs (AMD EPYC), summing to 15 s.", "r²SCAN+SOC single point with band energies (3 atoms, 288 k-points, with a search for the band edges over many further k-points): 9 s on 4 vCPUs (AMD EPYC).", "Together these used 2.2 vCPU-minutes."]}}